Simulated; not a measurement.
{"formula": "YCoO3", "space_group": "Pnma", "property": "Seebeck coefficient against doping and temperature", "of": {"carriers": "holes"}, "method": {"name": "Boltzmann equation at a constant relaxation time, on r²SCAN+U's bands with spin–orbit coupling", "program": "The DFT code and BoltzTraP2 26.3.1", "known_error": "In our only tests with gaps over 1 eV in r²SCAN, on three oxides and TiCoSb, whose gaps reach 2.2 eV, it fell short of all 14 measured coefficients, typically by a third."}, "notes": ["BoltzTraP2 interpolated the bands from 204 k-points that symmetry leaves distinct, and misses further points near the edges by about 2 meV.", "Each mass is that of one parabolic band with as many holes and the same conductivity or Seebeck coefficient.", "The values without an axis are for grains of all orientations side by side.", "While one sign of carrier conducts, the coefficient depends on how the relaxation time changes with energy, and not on its length. The second set of values has scattering in proportion to the density of states, which in doped crystals missed measurements by more, nearly always falling short, and sometimes had the wrong sign.", "Doping only moves the Fermi level in the static crystal's bands, which is crude at 10²¹ per cm³. Phonon drag and polarons are left out, and whether the crystal can be so doped or so heated isn't calculated.", "The remaining notes are on the crystal's structure and ground state.", "A real form can lie above another if it is made at high pressure or temperature. DFT can also misrank two forms, as r²SCAN puts rutile above anatase, and hcp Co above bcc.", "In a compound of low-spin Fe, Co or Ni without moments, the gap in r²SCAN+U can be too wide as well as too narrow."], "caution": "Some of these results are doubtful; see the notes after them.", "values": {"net_doping_per_cm3": [1e+18, 1e+19, 1e+20, 1e+21], "seebeck_coefficient_microvolt_per_K": {"300 K": [841, 643, 444, 248], "600 K": [896, 698, 500, 301], "900 K": [923, 727, 528, 330]}, "seebeck_coefficient_with_scattering_by_density_of_states_microvolt_per_K": {"300 K": [790, 592, 395, 206], "600 K": [880, 682, 484, 288], "900 K": [906, 725, 527, 329]}, "seebeck_coefficient_by_axis_microvolt_per_K": {"a": {"300 K": [826, 628, 430, 232], "600 K": [881, 683, 485, 286], "900 K": [912, 716, 518, 320]}, "b": {"300 K": [854, 655, 457, 260], "600 K": [906, 708, 509, 310], "900 K": [932, 735, 537, 338]}, "c": {"300 K": [848, 650, 451, 256], "600 K": [902, 704, 506, 307], "900 K": [922, 728, 530, 331]}}, "conductivity_over_relaxation_time_1e18_per_ohm_m_s": {"300 K": [0.004, 0.04, 0.4, 3.9], "600 K": [0.0029, 0.029, 0.29, 2.8], "900 K": [0.0023, 0.023, 0.23, 2.2]}, "conductivity_over_relaxation_time_by_axis_1e18_per_ohm_m_s": {"a": {"300 K": [0.0049, 0.049, 0.49, 4.7], "600 K": [0.0031, 0.031, 0.31, 3.0], "900 K": [0.0023, 0.023, 0.23, 2.2]}, "b": {"300 K": [0.0043, 0.043, 0.43, 4.2], "600 K": [0.0033, 0.033, 0.33, 3.3], "900 K": [0.0028, 0.028, 0.28, 2.7]}, "c": {"300 K": [0.0029, 0.029, 0.29, 2.8], "600 K": [0.0022, 0.022, 0.22, 2.1], "900 K": [0.0017, 0.017, 0.17, 1.7]}}, "fermi_level_below_the_valence_band_top_eV": {"300 K": [-0.19, -0.13, -0.07, -0.01], "600 K": [-0.44, -0.32, -0.2, -0.08], "900 K": [-0.7, -0.53, -0.35, -0.16]}, "conductivity_mass_in_electron_masses": {"300 K": [7.0, 7.0, 7.0, 7.2], "600 K": [9.8, 9.8, 9.9, 10], "900 K": [12, 12, 12, 13]}, "seebeck_mass_in_electron_masses": {"300 K": [15, 15, 15, 14], "600 K": [11, 11, 11, 11], "900 K": [9.4, 9.4, 9.4, 9.3]}, "highest_power_factor_over_relaxation_time_1e10_W_per_m_K2_s": {"300 K": 24, "600 K": 25, "900 K": 24}, "doping_at_that_power_factor_per_cm3": {"300 K": 1e+21, "600 K": 1e+21, "900 K": 1e+21}, "seebeck_coefficient_at_that_power_factor_microvolt_per_K": {"300 K": 248, "600 K": 301, "900 K": 330}, "gap_of_these_bands_eV": 1.91}, "structure": {"cell": {"a": 5.404, "b": 7.372, "c": 5.145}, "sites": [["Y", "4c", 0.0678, 0.25, 0.4825], ["Co", "4a", 0, 0, 0], ["O", "4c", 0.4737, 0.25, 0.5961], ["O", "8d", 0.2004, 0.5488, 0.6956]], "relaxed_in": "r²SCAN+U (U = 2.3 eV on Co)", "starting_structure": "a calculated one from the Materials Project"}, "ground_state": {"method": "r²SCAN+U", "program": "dft", "energy_above_hull_meV_per_atom": 17, "magnetic_order": "none"}, "notes_on_the_results": {"notes": ["The holes are so heavy that they may hop rather than move in bands, which the calculation assumes.", "The bands have a gap of 1.91 eV, against a gap of 1.92 eV without spin–orbit coupling.", "Within 0.3 eV of their top, the valence bands have maxima at the zone-boundary point k = (0.5, 0, 0.5) (one valley, shared by 2 bands), at a point near k = (0, 0.23, 0.18) (2 valleys, 0.02 eV lower), at the zone-boundary point k = (0, 0.5, 0.5) (one valley, 0.06 eV lower), at the zone-boundary point k = (0.5, 0, 0.5) (one valley, shared by 2 bands, 0.07 eV lower) and further off at other points. Here k is in the reciprocal axes of the conventional cell. Valleys with a barrier of under 15 meV between them count as one.", "At 900 K and light doping, the undoped crystal's own electrons and holes shrink the second set's values, which then hang on the gap.", "The highest power factor is sought among the dopings of 10¹⁷ to 10²¹ per cm³ that give the coefficient the carriers' own sign, and leave the Fermi level within 0.5 eV of the gap. At 300, 600 and 900 K it is still rising at one of those limits.", "The remaining notes are on the crystal's structure and ground state.", "The crystal lies 17 meV per atom above another structure of this formula, one from our own calculations in space group P2_1/m."]}, "run_times": {"this_property": ["r²SCAN+U+SOC single point with band energies, 2 runs (20 atoms, 54 k-points): 24 s (bands at 45 k-points) and 75 s (bands at 195 k-points) on 16 vCPUs (AMD EPYC).", "BoltzTraP2, band interpolation and Boltzmann transport (20 atoms, 20 bands, 204 irreducible k-points): 6 s on 4 vCPUs (AMD EPYC).", "BoltzTraP2, band interpolation and search for valleys (20 atoms, 20 bands, 204 irreducible k-points): 3 s on 4 vCPUs (AMD EPYC).", "Together these used 27 vCPU-minutes."]}}